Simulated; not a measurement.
{"formula": "CdMnInBr5", "space_group": "C2/c", "property": "magnetic ground state among collinear orders", "method": {"name": "r²SCAN+U+rVV10 (U = 1.7 eV on Mn)", "program": "dft", "known_error": "On oxides and halides with a U in our tests, it told rightly whether a magnet has a net moment or is an antiferromagnet in 158 of 184, missed measured ordered moments by 0.3 μB on average, and gave an order to 10 of 11 that really have none. Its competing phases and elements may have used any of our builds. Put on one zero, their energies agreed within 0.13 meV per atom in nine of ten, but about one magnetic run in fifty ended in another state."}, "notes": ["The moments are spins alone, and a site's is that within a sphere whose radius is about 0.4 of its atom's shortest bond.", "In our tests on five chlorides and bromides, the gap in r²SCAN with a U was up to 1.5 eV too narrow."], "caution": "Some of these results are doubtful; see the notes after them.", "values": {"magnetic_order": "antiferromagnetic", "kind_of_order_is_decided_in_this_method": true, "net_moment_μB_per_formula_unit": 0.0, "site_moments_μB": {"Mn": [4.42, -4.42]}, "list_of_orders": [{"order": "the ground state's order (spins opposed in all of the Mn–Mn pairs at 5.60 Å and none at 6.58 Å)", "energy_meV_per_magnetic_atom": -1.1}, {"order": "spins opposed in half of the Mn–Mn pairs at 5.60 Å and half at 6.58 Å", "energy_meV_per_magnetic_atom": -0.9}, {"order": "spins opposed in all of the Mn–Mn pairs at 5.60 Å and half at 6.58 Å", "energy_meV_per_magnetic_atom": -0.8}, {"order": "spins opposed in half of the Mn–Mn pairs at 5.60 Å and all at 6.58 Å", "energy_meV_per_magnetic_atom": -0.7}, {"order": "parallel spins", "energy_meV_per_magnetic_atom": 0}]}, "structure": {"cell": {"a": 9.104, "b": 12.282, "c": 9.739, "beta": 111.13}, "sites": [["Cd", "4a", 0, 0, 0], ["Mn", "4e", 0, 0.3198, 0.25], ["In", "4e", 0, 0.6509, 0.25], ["Br", "4e", 0, 0.9112, 0.25], ["Br", "8f", 0.1278, 0.2039, 0.1134], ["Br", "8f", 0.1871, 0.4307, 0.458]], "relaxed_in": "r²SCAN+U+rVV10 (U = 1.7 eV on Mn)", "starting_structure": "a calculated one from the Alexandria database"}, "ground_state": {"method": "r²SCAN+U+rVV10", "program": "dft", "energy_above_hull_meV_per_atom": 72}, "notes_on_the_results": {"notes": ["By their coarse meshes of k-points, the list's energies can be several meV off.", "Spins are opposed in all of the Mn–Mn pairs at 5.60 Å and in none at 6.58 Å. The spins form alternating (100) layers, 4.2 Å apart.", "This is the lowest state found from nine collinear starts. The list's distances and energies, per Mn, are from rougher runs with fewer k-points, on the structure relaxed from parallel spins. With the full k-points, and relaxed only where that promised a gain, this state lies 1.1 meV per Mn below parallel spins. Relaxing this order promised next to no gain, so its structure is the one to which the parallel start relaxed. The list leaves out further states, from −0.7 up."]}}